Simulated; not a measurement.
{"material": "amorphous Sc₀.₆Zr₀.₄O₁.₇ on monolayer WSe₂", "family": "amorphous insulators on monolayer channels", "design": {"channel": "WSe2", "host": "Sc", "guest": "Zr", "share": 0.4, "nitrogen": 0}, "what": "band alignment of amorphous Sc₀.₆Zr₀.₄O₁.₇ and monolayer WSe₂, as the mean of 16 stacks", "method": "A stack is periodic, with one perfect trigonal prismatic sheet of 12 formula units between the two faces of a film of the insulator. The film was melted and quenched alone by the learned potential PET-MAD, with every mass set to 25 u, and four hydrogens on each face, which extra anions balance (two H₂O in an oxide). Restraints kept it within 21 Å, the anions apart, and each hydrogen on an anion near its face. That potential, with D3's dispersion, laid the sheet on the film and set the stack's height. Then r²SCAN+rVV10 relaxed its atoms for up to about eight steps at Γ, and r²SCAN at one other k-point lined up the sheet and the film's middle by the potentials at their atoms. The insulator's edges are medians over 6 cells of the glass alone, which PET-MAD quenched and r²SCAN relaxed. They are from PBE0 with 1/ε∞ of exact exchange, in one snapshot of PET-MAD's zero-point and 300 K vibrations. The sheet is cut from the 2H crystal, as r²SCAN+rVV10 relaxes that. Its edges are the free sheet's in HSE06, each moved as spin–orbit coupling moves r²SCAN's. The code is our DFT code, but for the crystal, the spin–orbit shifts and the glass's ε∞, which are VASP's. The optical permittivity is from r²SCAN in VASP.", "check_against_measurements": {"summary": "This method failed its check, against 20 barriers for holes by photoemission on MoS₂ and WS₂ of one or more layers. A change of insulator was 1.31 eV off (root mean square), where 0.5 was allowed and predicting no change gives 1.28. The values were 1.0 eV off, and the worst, one each of TiO₂ and ZnO, 2.5 eV. Three changes of channel on silica were 0.95 eV off, against 0.57. Six conduction edges by internal photoemission were from 0.4 eV too low to 1.4 eV too high. These figures are from before hydrogen was tethered to the anions in the melt. The channel's gap, which the barrier for electrons subtracts, is unchecked, as are the density, the permittivity and the bonds.", "properties": {}}, "caveats": ["The barriers rest on the dipoles of the film's faces, which the potential and the assumed amount of hydrogen set, and the standard errors leave that out. The potential feels no long-range field, and nothing keeps a film unpolarised. So a stack's barriers are for the film's middle, between faces whose own can differ by 2 eV. An insulator that is grown on a sheet may meet it quite differently, and its screening of the sheet's gap isn't included.", "A stack has a gap if r²SCAN gives it over 0.3 eV at its one k-point. The others are averaged in, and the mean is unsound if they are the majority.", "By our own rule, a cell is partly crystallised if its cations' strongest Bragg peak is over half a perfect crystal's. Glassy ones have 0.15 to 0.4 of it, and some lie between.", "The hybrid's gaps of these glasses can miss those of real films by about 2 eV either way. Silica's is 9.9 eV against a measured 8.9 (Afanas'ev and Stesmans, 2000).", "The quick quench leaves defects in some films, such as molecules of water, or silicon with under four anions."], "percent_of_stacks_with_a_gap": 100.0, "channel_gap_ev": 1.763, "values": {"electron_barrier_ev": 1.567, "hole_barrier_ev": 2.307, "insulator_gap_ev": 5.636, "density_g_cm3": 4.376, "optical_permittivity": 4.329}, "standard_errors_of_sampling": {"electron_barrier_ev": 0.101, "hole_barrier_ev": 0.064, "insulator_gap_ev": 0.097, "density_g_cm3": 0.046, "optical_permittivity": 0.037}, "standard_deviation_between_stacks_ev": 0.23, "with_the_glass_edges_from": {"r2scan": {"electron_barrier_ev": 1.01, "hole_barrier_ev": 1.507}, "hse06": {"electron_barrier_ev": 1.454, "hole_barrier_ev": 2.186}, "dielectric_dependent_pbe0_at_rest": {"electron_barrier_ev": 1.763, "hole_barrier_ev": 2.47}}, "partly_crystallised_but_counted_with_the_rest": {"stacks": "1 of 16", "cells_of_the_glass": "0 of 6"}, "estimate_for_four_sheets": {"how": "No such stack was calculated. Four free sheets' edges are placed by the potentials at their outermost sheet's atoms, in the monolayer's line-up. They are from a 6×6 k-mesh, which can widen the gap by about 0.1 eV.", "electron_barrier_ev": 1.683, "hole_barrier_ev": 2.364, "channel_gap_ev": 1.59}, "definitions": "The barrier for holes is the channel's valence edge less the insulator's, and that for electrons is the insulator's conduction edge less the channel's. By our own rule, the glass's valence edge passes over one filled level for every 20 anions, which in oxides usually puts it 0.2 to 0.7 eV under the highest, and with nitrogen can put it further. Its conduction edge passes over up to as many empty levels that are spread over fewer than ten atoms.", "run_times": ["r²SCAN and HSE06 on the channel in our DFT code, 2 runs (3 to 12 atoms): 24 to 45 s each on 16 vCPUs (AMD EPYC, Intel Xeon).", "melt, quench and vibrations of the glass with PET-MAD, 6 runs (108 atoms): 1,836 to 2,384 s each on 4 vCPUs (AMD EPYC).", "r²SCAN relaxation of the glass in our DFT code, 6 runs (108 atoms): 117 to 609 s each on 16 vCPUs (AMD EPYC, Intel Xeon).", "levels of the glass in our DFT code, once with HSE06 and twice with dielectric-dependent PBE0, 6 runs (108 atoms): 247 to 283 s each on 16 vCPUs (AMD EPYC).", "melt and quench of the film with PET-MAD, 16 runs (139 atoms): 2,027 to 5,339 s each on 4 vCPUs (AMD EPYC).", "relaxation of the sheet on the film with PET-MAD and D3, 16 runs (175 atoms): 503 to 1,194 s each on 4 vCPUs (AMD EPYC).", "r²SCAN+rVV10 relaxation of the stack in our DFT code, 16 runs (175 atoms): 86 to 347 s each on 16 vCPUs (AMD EPYC)."]}